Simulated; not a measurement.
{"formula": "La2Os2Ge2C", "space_group": "C2/m", "property": "electric field gradients and quadrupole couplings", "method": {"name": "r²SCAN", "program": "dft", "known_error": "These runs use's own PAW data, which differ from the ground state's."}, "notes": ["The gradients are for atoms at rest. Vzz is the tensor's principal value of largest size. A coupling is the size of eQVzz/h, for the isotope's tabulated quadrupole moment Q (Stone, IAEA, INDC(NDS)-0833, 2021).", "Spin–orbit coupling is left out, which can move the gradients at and beside Os. In our tests it moved some heavy elements' by next to nothing, and Bi's in Bi₂Se₃ by over half.", "We haven't compared a gradient at Os with measurement, so the known error doesn't cover it."], "caution": "Some of these results are doubtful; see the notes after them.", "structure": {"cell": {"a": 11.415, "b": 4.222, "c": 7.243, "beta": 127.49}, "sites": [["La", "4i", 0.4406, 0, 0.7007], ["Os", "4i", 0.1925, 0, 0.0844], ["Ge", "4i", 0.1736, 0, 0.7236], ["C", "2a", 0, 0, 0]], "relaxed_in": "r²SCAN", "starting_structure": "a calculated one from the Alexandria database"}, "values": {"sites": {"La": {"Vzz_1e21_V_per_m2": 5.23, "asymmetry": 0.13, "isotope": "139La", "quadrupole_coupling_size_MHz": 26.1, "highest_NQR_line_MHz": 5.57}, "Os": {"Vzz_1e21_V_per_m2": -13.3, "asymmetry": 0.41, "Vzz_axis": "towards a neighbouring C", "isotope": "189Os", "quadrupole_coupling_size_MHz": 276, "highest_NQR_line_MHz": 142}, "Ge": {"Vzz_1e21_V_per_m2": 9.98, "asymmetry": 0.41, "isotope": "73Ge", "quadrupole_coupling_size_MHz": 47.3, "highest_NQR_line_MHz": 7.78}, "C": {"Vzz_1e21_V_per_m2": -3.69, "asymmetry": 0.22}}}, "ground_state": {"method": "r²SCAN", "program": "dft", "energy_above_hull_meV_per_atom": 0, "magnetic_order": "none"}, "notes_on_the_results": {"notes": ["By Löwdin's projections in the DFT code, Os's d orbitals hold 6.97 electrons, and dxy + dx²−y² − (dxz + dyz)/2 − dz² is +0.23, with z along the axis of Vzz. These counts move charge from anions to cations, so they compare only between sites with like neighbours, and to about 0.03 electron. A positive imbalance makes Vzz more positive, but uneven p orbitals, which aren't counted, often outweigh it.", "At La, Ge and C, a coarser mesh of k-points may change the gradient by up to a quarter, or by 0.04 × 10²¹ V/m² where it is small."]}, "run_times": {"this_property": ["r²SCAN single point with electric field gradients (7 atoms, 2,880 k-points): 77 s on 16 vCPUs (Intel Xeon).", "r²SCAN single point with electric field gradients on a coarser k-mesh as a check (7 atoms, 1,536 k-points): 1.8 min on 4 vCPUs (Intel Xeon).", "r²SCAN single point (7 atoms, 672 k-points): 19 s on 16 vCPUs (Intel Xeon).", "Together these used 33 vCPU-minutes."]}}